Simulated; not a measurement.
{"formula": "Sc4IrPd3", "space_group": "P4/mmm", "property": "magnetic ground state among collinear orders", "method": {"name": "r²SCAN", "program": "dft", "known_error": "On metals with no moment on V to Ni or in an f shell in our tests, it told rightly whether a magnet has a net moment or is an antiferromagnet in 4 of 7, gave moments to 7 of 18 that have no magnetic order, and made weak magnets' moments several times too large. Its competing phases and elements may have used any of our builds. Put on one zero, their energies agreed within 0.13 meV per atom in nine of ten, but about one magnetic run in fifty ended in another state."}, "notes": ["The moments are spins alone, and a site's is that within a sphere whose radius is about 0.4 of its atom's shortest bond.", "The polarisation is averaged over about 0.1 eV.", "The values leave out spin–orbit coupling."], "caution": "Some of these results are doubtful; see the notes after them.", "structure": {"cell": {"a": 3.239, "c": 13.363}, "sites": [["Sc", "2g", 0, 0, 0.1206], ["Sc", "2g", 0, 0, 0.3738], ["Ir", "1c", 0.5, 0.5, 0], ["Pd", "1d", 0.5, 0.5, 0.5], ["Pd", "2h", 0.5, 0.5, 0.2479]], "relaxed_in": "r²SCAN", "starting_structure": "a calculated one from the Alexandria database"}, "values": {"magnetic_order": "ferromagnetic", "kind_of_order_is_decided_in_this_method": false, "net_moment_μB_per_formula_unit": 0.06, "magnetisation_T": 0.005, "site_moments_μB": {"Ir": 0.07}, "spin_polarisation_at_fermi_level_percent": 7, "list_of_orders": [{"order": "parallel spins", "energy_meV_per_magnetic_atom": 0}, {"order": "no moments", "energy_meV_per_magnetic_atom": 1.7}]}, "ground_state": {"method": "r²SCAN", "program": "dft", "energy_above_hull_meV_per_atom": 11}, "notes_on_the_results": {"notes": ["By their coarse meshes of k-points, the list's energies can be several meV off.", "The magnetic order is undecided, since the lowest states are too close to rank with confidence. The values are for one of them. DFT often gives a metal weak moments that the real one lacks, so this one's may not be real.", "No state is clearly lower than this one, of those found from six collinear starts. The list's distances and energies, per Ir, are from rougher runs with fewer k-points, on the structure relaxed from parallel spins. With the two compared states relaxed and with the full k-points, the best other state lies 0.3 meV per Ir higher. One rougher run, whose opposed spins are slight within the atomic spheres, ended level with parallel spins, and isn't counted among the other states."]}}